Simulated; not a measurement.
{"formula": "Ba2ZrTe2S2", "space_group": "I4/mmm", "property": "refractive index and optical absorption", "method": {"name": "r²SCAN+rVV10 by independent particles, moved to HSE06's gap, without excitons, local fields, phonons or spin–orbit coupling", "program": "dft", "known_error": "In our test on PbTe, whose gap spin–orbit coupling nearly closes, this method falsely made it a solar cell of 28% efficiency."}, "notes": ["The remaining notes are on the crystal's structure and ground state.", "With spin–orbit coupling a gap in r²SCAN+rVV10 is usually too narrow, so it needn't be nearer the real one than the gap without."], "caution": "Some of these results are doubtful; see the notes after them.", "values": {"refractive_index_at_long_wavelengths": 2.88, "electronic_permittivity": 8.29, "refractive_index_at_589_nm": 3.48, "refractive_index_at_589_nm_by_polarisation": {"across c": 3.58, "along c": 3.31}, "birefringence_at_long_wavelengths": 0.16, "birefringence_at_589_nm": 0.263, "abbe_number": null, "onset_of_direct_absorption_at_1_per_μm_eV": 1.38, "onset_above_band_gap_eV": 0.81, "onset_of_direct_absorption_at_10_per_μm_eV": 1.98, "direct_absorption_at_589_nm_per_μm": 12, "efficiency_of_an_ideal_solar_cell_0.5_μm_thick_by_direct_absorption_percent": 9.1}, "structure": {"cell": {"a": 5.026, "c": 17.404}, "sites": [["Ba", "4e", 0, 0, 0.3692], ["Zr", "2a", 0, 0, 0], ["Te", "4e", 0, 0, 0.1684], ["S", "4c", 0, 0.5, 0]], "relaxed_in": "r²SCAN+rVV10", "starting_structure": "a guess, made by putting other elements into another crystal's structure, and relaxing or resizing it with learned potentials"}, "ground_state": {"method": "r²SCAN+rVV10", "program": "dft", "energy_above_hull_meV_per_atom": 0, "magnetic_order": "none"}, "notes_on_the_results": {"notes": ["Spin–orbit coupling takes much of HSE06's gap, so this spectrum, which lacks it, may be far from the real one.", "Every transition is moved up by 0.34 eV, which makes the least direct gap 0.57 eV, as in HSE06. That is also its band gap.", "The transition across r²SCAN+rVV10's least direct gap, at Γ, is forbidden or nearly so: its Kane energy 2|p|²/m is under 0.01 eV. The first transition at that point whose mean Kane energy is 1 eV or more lies 0.76 eV higher.", "Direct absorption that is under 1 per μm, but can still matter in a thick piece, begins at the least direct gap of 0.57 eV.", "Some polarisation reaches 1 per μm at 1.35 eV, and at 1.44 eV all of them do, a spread of 0.09 eV. By axis, it is first reached at 1.35 eV across c and 1.44 eV along c.", "Up to 8 eV, the mean ε₂, smoothed, has peaks of 8.9 at 2.5 eV and 9.3 at 5.9 eV.", "Light of 589 nm lies above the direct gap, so the index there is the real part of a complex one, which we haven't tested and which can change fast with the wavelength. The mean index doesn't rise from 656 nm to 486, where it is 3.33 and 3.10, so it has no Abbe number.", "Sunlight (AM1.5G) offers 64.0 mA/cm² above the band gap of 0.57 eV, of which a film 500 nm thick on a mirror, with no reflection at its front, absorbs 34.8. With only the radiative loss of a perfect absorber with that gap, a film's efficiency would be 9.1%. That is as uncertain as the absorption near the edge.", "The shift exceeds the gap that it corrects, so the strength of the absorption near the edge is uncertain. If p, d or f levels of Te form a band edge, spin–orbit coupling mixes them, which can brighten a weak or forbidden transition, though not one that parity forbids, and can shrink the spread between polarisations.", "Spin–orbit coupling, which is left out, narrows the least direct gap by 0.23 eV, and may move the onsets by as much. A solar cell's efficiency could be far from this one.", "The onsets share the error of HSE06's gap. In our tests on 27 semiconductors to which it gave under 1 eV, HSE06 missed the measured gap by 0.2 eV on average.", "The remaining notes are on the crystal's structure and ground state.", "In r²SCAN+rVV10, a gap as narrow as this crystal's is often half the real one, or less."]}, "run_times": {"this_property": ["HSE06 single point with band energies, 2 runs (7 atoms, 64 k-points): 17 s (bands at 3 k-points) and 18 s (bands at 2 k-points) on 16 vCPUs (AMD EPYC).", "r²SCAN+rVV10 single point with independent-particle optics, 2 runs (7 atoms, 147 k-points): 20 s (1 k-point for the optics, 25 empty bands) and 1.9 min (54 empty bands) on 4 vCPUs (AMD EPYC).", "Together these used 18 vCPU-minutes."]}}